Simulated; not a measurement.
{"material": "amorphous SiO₂/largely crystalline HfO₂ with an oxide layer of 50% In and 50% Nd", "family": "dipole layers between amorphous silica and largely crystalline hafnia", "design": {"dopant": "Nd", "codopant": "In", "share": 50}, "added_cations_1e14_per_cm2": {"In": 3.63, "Nd": 3.63}, "method": "Learned potentials made this structure. NEP89 quenched the two films, and PET-MAD relaxed them, and then, with every mass set to 25 u, melted the middle of the stack at 5000 K, held it at 3200 K for 4.5 ps, cooled it to 1400 K in 9 ps and then to 100 K, and relaxed it. r²SCAN in our DFT code at 500 eV (PAW, Γ point, dipole correction) then relaxed it for up to 12 steps, towards 0.12 eV/Å. Atoms tagged 0 stayed where the potentials put them, and those tagged 2 moved as one body. The undoped stacks' and crystalline oxides' values were calculated beforehand in our DFT code, with the same PAW files. A threshold shift is the vacuum step of a blank, which is the same stack with a layer of HfO₂, less this stack's. The learned potential is poor for open 4f shells, so it melted La in place of Nd, and only the DFT relaxation tells the two apart. There Nd is trivalent, with its 4f electrons held in the core, so their levels are left out of the gap.", "check_against_measurements": "This method missed its check: for six elements, differences between mean shifts were 0.32 V off, where 0.25 was allowed and predicting no change gives 0.44. That supports a large change's direction, and not its size. The other quantities are unchecked. No measured shift was compared for In. No measured shift was compared for Nd.", "limits": "There is no silicon channel, gate metal or fixed charge, and the layer was put at the interface by hand. The potentials have no explicit long-range electrostatics. PET-MAD's energies favour large dipoles more than r²SCAN's do, so it probably exaggerates differences between layers. The slab's free faces can set its gap. The melt's height is fixed by an assumed volume for each oxide, which the added thickness mostly repeats.", "note": "This is one small glass. Its step scatters from glass to glass by 0.6 to 1.2 V, depending on the layer, so only the mean of many is a prediction. A state's shares are as our DFT code divides it among the atoms, and another division would give other shares.", "caution": "Some of these results are doubtful; see the notes after them.", "zero_of_the_shifts": "The blank only adds HfO₂ to HfO₂, which should shift nothing, yet its vacuum step lies 0.26 ± 0.05 V from that of the stack with no layer, for an unknown cause. So the zero of these shifts is unsure by about that much, and those from the blank were mostly more negative than the measured ones.", "threshold_shift_of_all_cells_V": {"mean": -0.443, "standard_error": 0.072, "cells": 127, "mean_from_the_stack_with_no_layer": -0.181}, "r2SCAN": {"vacuum_step_hafnia_less_silica_eV": -1.968, "slab_gap_eV": 3.098, "highest_filled_state_shares": {"O": 0.94, "Si": 0.03, "Hf": 0.0, "Nd": 0.03, "In": 0.0}, "lowest_empty_state_shares": {"O": 0.54, "Si": 0.02, "Hf": 0.04, "Nd": 0.01, "In": 0.38}, "threshold_shift_V": 0.265, "largest_force_left_eV_per_angstrom": 0.491, "dopants": {"In": {"effective_coordination_number": 4.8, "oxygen_bond_angstrom": 2.142, "share_of_its_oxygens_on_Si": 0.28, "share_of_its_oxygens_on_Hf": 0.67}, "Nd": {"effective_coordination_number": 5.44, "oxygen_bond_angstrom": 2.379, "share_of_its_oxygens_on_Si": 0.58, "share_of_its_oxygens_on_Hf": 0.46}}, "Si_O_Si_bridges": 42, "oxygens_on_one_Si": 12, "O_O_bonds": 0}, "structure_from_the_learned_potentials": {"cell_angstrom": [10.5, 10.5, 29.0], "elements": "O O O O O Si Si Si Si O Si Si O O O O O O O O Si Si O O Si Si O O O O Si O O Si Si O O Si O O Si Si Si Si O Si O O O O O O Si Si O O O Si O O O O O Si O O O O O Si O O Hf O Hf Hf Hf Hf O O O O O O O O O O O Hf O O O O O O O O O O O O O O Hf Hf Hf O O O O O Hf Hf Hf O O O O O Hf Hf Hf Hf Hf Hf O Hf O Hf Hf O O O O O Hf Hf O O Hf O O O Nd Nd In O In O O In O Nd O Nd In O O O O O O O", "tags": "01101001111001001110010101100011110000111111101110000111000000000011100122111121112121122122212112121221121221212121121212212222112211112122211211111111111111111111", "positions_angstrom": [[1.5, 6.109, 8.544], [8.501, 3.102, 9.983], [7.721, 5.824, 17.549], [9.453, 1.032, 5.218], [4.545, 4.165, 14.5], [4.208, 8.184, 6.223], [9.647, 2.476, 6.012], [8.904, 7.596, 13.83], [0.599, 7.711, 11.703], [4.057, 9.542, 10.867], [8.189, 4.576, 9.408], [3.072, 6.487, 8.411], [7.533, 4.379, 7.914], [5.376, 4.51, 17.284], [8.498, 3.562, 5.599], [2.8, 2.696, 7.537], [2.095, 1.393, 9.768], [2.594, 1.826, 12.301], [5.748, 2.392, 12.76], [9.347, 2.106, 7.576], [7.524, 4.675, 6.327], [2.739, 0.996, 13.683], [7.769, 8.031, 7.656], [2.09, 3.843, 10.737], [6.704, 9.218, 7.686], [0.024, 6.606, 8.854], [8.372, 8.509, 15.053], [3.265, 4.152, 5.452], [8.193, 6.123, 5.943], [9.105, 8.671, 5.416], [1.721, 2.341, 11.029], [9.486, 1.138, 16.083], [9.215, 0.594, 9.726], [6.639, 1.051, 12.358], [9.963, 10.041, 5.729], [0.976, 9.902, 5.21], [5.645, 8.907, 6.501], [2.952, 1.328, 8.401], [6.069, 0.625, 10.897], [1.312, 0.978, 14.414], [7.35, 5.445, 12.273], [3.326, 8.931, 12.183], [9.142, 1.853, 10.728], [5.216, 2.704, 14.264], [0.104, 2.134, 11.399], [2.338, 2.895, 5.98], [10.017, 9.134, 17.318], [3.644, 6.632, 9.896], [7.836, 6.93, 12.835], [3.351, 7.867, 7.576], [0.69, 3.065, 5.848], [9.98, 10.101, 7.351], [4.397, 5.188, 6.09], [5.087, 10.301, 9.89], [5.93, 9.173, 9.107], [5.769, 5.518, 12.689], [5.934, 4.643, 5.887], [2.359, 10.478, 5.825], [3.961, 5.355, 7.659], [3.424, 9.337, 5.403], [2.252, 0.192, 7.457], [2.692, 1.472, 5.23], [4.458, 0.77, 8.665], [8.807, 7.499, 6.549], [10.143, 7.243, 7.412], [4.354, 6.725, 5.476], [10.492, 7.536, 10.206], [9.575, 5.351, 9.174], [7.342, 5.325, 10.598], [9.003, 0.622, 8.133], [7.481, 0.161, 7.703], [1.788, 8.776, 11.676], [3.952, 5.06, 23.362], [5.102, 3.309, 23.786], [0.142, 8.682, 19.185], [8.121, 5.127, 19.518], [0.868, 5.687, 14.194], [1.988, 1.538, 19.375], [10.352, 3.318, 23.79], [1.315, 10.164, 20.142], [5.011, 8.189, 19.063], [9.984, 4.984, 19.468], [2.66, 3.316, 23.737], [2.548, 5.859, 15.184], [5.423, 5.06, 21.973], [9.128, 3.752, 15.923], [0.524, 6.712, 17.435], [5.422, 8.562, 21.97], [10.349, 10.318, 23.785], [7.304, 8.585, 19.505], [7.907, 10.316, 23.736], [7.949, 8.566, 21.779], [5.423, 1.563, 21.968], [4.555, 7.347, 16.132], [2.657, 10.313, 23.733], [6.751, 6.641, 20.084], [1.62, 3.386, 20.112], [2.701, 1.568, 21.778], [3.756, 2.48, 18.627], [2.7, 8.567, 21.773], [9.038, 7.399, 19.149], [5.099, 10.312, 23.783], [5.097, 6.81, 23.785], [7.333, 8.558, 17.51], [2.378, 7.372, 16.671], [1.288, 10.318, 22.26], [5.32, 1.606, 19.478], [7.95, 5.064, 21.781], [10.348, 6.815, 23.786], [8.964, 9.947, 19.62], [7.905, 6.819, 23.736], [1.567, 8.56, 15.375], [6.541, 3.312, 22.261], [8.302, 1.382, 19.643], [1.291, 3.319, 22.262], [3.785, 0.22, 19.708], [3.117, 5.888, 18.122], [7.952, 1.568, 21.78], [6.537, 10.448, 20.204], [7.909, 3.316, 23.738], [1.405, 5.236, 19.145], [3.95, 8.561, 23.359], [9.2, 8.565, 23.364], [9.04, 7.36, 16.903], [6.537, 6.812, 22.261], [9.203, 5.065, 23.365], [2.656, 6.817, 23.729], [3.955, 1.562, 23.361], [1.161, 4.044, 17.446], [10.168, 2.709, 17.364], [6.538, 10.314, 22.26], [0.172, 8.567, 21.974], [9.618, 6.48, 14.862], [6.6, 3.085, 20.161], [1.392, 7.131, 20.091], [1.518, 1.393, 17.381], [9.204, 1.567, 23.365], [3.286, 8.832, 19.77], [0.173, 1.571, 21.974], [2.701, 5.062, 21.776], [1.286, 6.816, 22.258], [1.197, 6.292, 12.314], [10.218, 1.727, 19.172], [0.171, 5.066, 21.972], [3.593, 5.273, 11.52], [3.26, 3.628, 16.589], [4.696, 6.353, 14.354], [3.861, 7.509, 12.77], [5.315, 6.46, 17.938], [3.887, 1.75, 14.635], [8.388, 3.237, 18.423], [7.21, 3.823, 16.698], [10.025, 8.225, 12.829], [9.53, 2.599, 13.939], [6.764, 0.119, 13.644], [7.32, 10.481, 15.963], [0.776, 10.335, 16.08], [6.748, 1.232, 18.109], [2.173, 8.815, 18.133], [3.381, 10.047, 13.362], [8.293, 4.337, 12.939], [8.22, 1.489, 12.024], [6.381, 2.386, 15.359], [0.914, 3.827, 14.058]]}, "structure_after_r2SCAN": {"cell_angstrom": [10.5, 10.5, 29.0], "elements": "O O O O O Si Si Si Si O Si Si O O O O O O O O Si Si O O Si Si O O O O Si O O Si Si O O Si O O Si Si Si Si O Si O O O O O O Si Si O O O Si O O O O O Si O O O O O Si O O Hf O Hf Hf Hf Hf O O O O O O O O O O O Hf O O O O O O O O O O O O O O Hf Hf Hf O O O O O Hf Hf Hf O O O O O Hf Hf Hf Hf Hf Hf O Hf O Hf Hf O O O O O Hf Hf O O Hf O O O Nd Nd In O In O O In O Nd O Nd In O O O O O O O", "tags": "01101001111001001110010101100011110000111111101110000111000000000011100122111121112121122122212112121221121221212121121212212222112211112122211211111111111111111111", "positions_angstrom": [[1.5, 6.109, 8.544], [8.43, 3.17, 10.012], [7.622, 6.271, 17.153], [9.453, 1.032, 5.218], [4.45, 4.405, 14.079], [4.208, 8.184, 6.223], [9.647, 2.476, 6.012], [8.672, 7.966, 13.515], [0.478, 7.934, 11.669], [3.998, 9.638, 10.772], [8.184, 4.636, 9.374], [3.072, 6.487, 8.411], [7.533, 4.379, 7.914], [5.314, 4.999, 16.671], [8.498, 3.562, 5.599], [2.8, 2.696, 7.537], [2.06, 1.488, 9.736], [2.665, 2.25, 12.126], [5.683, 2.557, 12.445], [9.347, 2.106, 7.576], [7.524, 4.675, 6.327], [2.736, 1.323, 13.448], [7.769, 8.031, 7.656], [1.872, 4.083, 10.516], [6.704, 9.218, 7.686], [0.035, 6.61, 8.846], [8.233, 8.95, 14.725], [3.265, 4.152, 5.452], [8.193, 6.123, 5.943], [9.105, 8.671, 5.416], [1.672, 2.57, 10.87], [9.399, 1.571, 15.606], [9.204, 0.628, 9.73], [6.577, 1.191, 12.196], [9.963, 10.041, 5.729], [0.976, 9.902, 5.21], [5.645, 8.907, 6.501], [2.952, 1.328, 8.401], [6.143, 0.651, 10.749], [1.26, 1.323, 14.074], [7.15, 5.71, 12.053], [3.196, 9.148, 12.082], [9.113, 1.909, 10.688], [5.18, 2.969, 13.925], [0.077, 2.271, 11.333], [2.338, 2.895, 5.98], [9.992, 9.525, 16.909], [3.594, 6.607, 9.918], [7.571, 7.229, 12.612], [3.351, 7.867, 7.576], [0.69, 3.065, 5.848], [9.98, 10.101, 7.351], [4.397, 5.188, 6.09], [5.101, 10.303, 9.834], [5.921, 9.139, 9.095], [5.556, 5.799, 12.359], [5.934, 4.643, 5.887], [2.359, 10.478, 5.825], [3.961, 5.355, 7.659], [3.424, 9.337, 5.403], [2.252, 0.192, 7.457], [2.692, 1.472, 5.23], [4.458, 0.77, 8.665], [8.807, 7.499, 6.549], [10.143, 7.243, 7.412], [4.354, 6.725, 5.476], [10.49, 7.564, 10.169], [9.606, 5.339, 9.162], [7.312, 5.508, 10.429], [9.003, 0.622, 8.133], [7.481, 0.161, 7.703], [1.655, 9.019, 11.586], [3.879, 5.554, 22.903], [5.029, 3.803, 23.328], [0.036, 9.198, 18.82], [7.984, 5.473, 19.078], [0.682, 5.953, 14.482], [1.919, 2.031, 18.912], [10.279, 3.812, 23.332], [1.262, 10.669, 19.7], [4.941, 8.682, 18.654], [9.851, 5.434, 18.99], [2.587, 3.81, 23.278], [2.62, 6.116, 15.0], [5.35, 5.554, 21.514], [9.209, 4.296, 15.501], [0.495, 6.939, 16.693], [5.349, 9.056, 21.511], [10.276, 10.811, 23.326], [7.214, 9.059, 19.064], [7.834, 10.81, 23.277], [7.876, 9.059, 21.32], [5.35, 2.057, 21.509], [4.554, 7.802, 15.806], [2.584, 10.807, 23.274], [6.659, 7.074, 19.596], [1.528, 3.871, 19.677], [2.628, 2.062, 21.319], [3.689, 2.984, 18.186], [2.627, 9.061, 21.314], [8.98, 7.908, 18.704], [5.026, 10.806, 23.324], [5.024, 7.304, 23.326], [7.253, 9.056, 17.106], [2.446, 7.806, 16.254], [1.215, 10.812, 21.801], [5.231, 2.09, 19.031], [7.878, 5.558, 21.322], [10.275, 7.308, 23.328], [8.872, 10.45, 19.181], [7.832, 7.312, 23.277], [1.515, 8.864, 14.943], [6.468, 3.806, 21.802], [8.218, 1.868, 19.182], [1.218, 3.812, 21.803], [3.715, 0.704, 19.218], [3.062, 6.356, 17.81], [7.879, 2.062, 21.321], [6.461, 10.933, 19.761], [7.836, 3.81, 23.278], [1.298, 5.668, 18.678], [3.877, 9.055, 22.9], [9.127, 9.059, 22.905], [8.926, 7.811, 16.489], [6.464, 7.306, 21.802], [9.13, 5.558, 22.906], [2.583, 7.311, 23.27], [3.882, 2.056, 22.902], [1.144, 4.401, 17.043], [10.132, 3.093, 16.895], [6.466, 10.807, 21.802], [0.099, 9.061, 21.515], [9.324, 6.865, 14.562], [6.587, 3.615, 19.686], [1.246, 7.601, 19.625], [1.44, 1.761, 16.952], [9.131, 2.061, 22.906], [3.209, 9.315, 19.312], [0.1, 2.065, 21.515], [2.628, 5.556, 21.317], [1.213, 7.31, 21.798], [0.961, 6.615, 12.54], [10.147, 2.214, 18.744], [0.098, 5.56, 21.513], [3.164, 5.481, 11.677], [3.216, 4.016, 16.111], [4.752, 6.655, 14.118], [3.663, 7.746, 12.711], [5.238, 6.857, 17.614], [3.875, 2.032, 14.45], [8.308, 3.63, 17.872], [7.208, 4.35, 16.129], [9.756, 8.617, 12.514], [9.538, 3.012, 13.59], [6.492, 0.285, 13.488], [7.264, 10.929, 15.608], [0.722, 10.655, 15.661], [6.63, 1.685, 17.671], [2.089, 9.23, 17.696], [3.334, 10.363, 13.155], [8.028, 4.618, 12.842], [8.21, 1.583, 12.022], [6.41, 2.752, 14.977], [0.961, 4.151, 13.941]]}, "notes_on_the_results": {"known_limit": "Where our DFT code holds a lanthanide's 4f shell in the core, it uses pslibrary's PAW files with an added f projector. That projector was set by agreement with VASP, so a repeat in VASP isn't wholly independent. "}, "run_times": ["melt and quench of 2 cells with the learned potential PET-MAD, 64 runs (164 atoms): 2,757 to 4,960 s each on 4 vCPUs (AMD EPYC, Intel Xeon).", "r²SCAN relaxation in our DFT code, 127 runs (164 atoms): 118 to 1,465 s each on 16 vCPUs (AMD EPYC, Intel Xeon).", "HSE06 single point in our DFT code, 4 runs (164 atoms): 840 to 1,235 s each on 16 vCPUs (Intel Xeon)."]}